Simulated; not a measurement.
{"series": "dissociative adsorption, as the reaction changes (crystal: GaAs; face: (110); cover of the other sites: none; strain: strained by +1.5% in its plane; at two bonded surface atoms (bare Ga and bare As))", "what_changes": "the reaction", "about": "These values are gathered from the members' own records, and the series may have further members that aren't given here. A pair of members is compared in the methods that have both. The methods disagree on it if two put it in opposite orders, each by more than any stated margin, and it's otherwise too close to tell if one is within that margin. Signs are counted likewise. A percentage is null where the mean size is within the margin. Agreement between methods doesn't show that they're right.", "quantities": [{"quantity": "the barrier from the lowest earlier minimum on the surface to the saddle, in eV", "methods_and_checks": ["Plane-wave PAW DFT on slabs in the DFT code, with no zero-point terms. A learned potential proposed the structures, r²SCAN+rVV10 converged them, and any other method is a single point on those. This sort of step missed our check against measurements. Against 3 measured activation energies of hydrides' and HCl's sticking on Si(001) and Ge(001), with zero-point terms added and the lowest of our mechanisms for each, r²SCAN+rVV10 was off by 0.33 eV on average (98% of their mean size), and too low in each. On the same structures the error was 0.26 eV (77%) in HSE06-D3(BJ), 0.21 eV (62%) in rev-vdW-DF2, 0.19 eV (57%) in RPBE. An apparent activation energy of sticking is only a rough measure of the saddle's energy from the gas. RPBE has no dispersion term, so can put a state that dispersion binds, as it does a large adsorbed molecule, far too high. The methods' agreement is therefore also counted without it."], "members": [{"member": "AsH₃(g) → AsH₂* + H*", "r²SCAN+rVV10": 1.15, "HSE06-D3(BJ)": 1.2, "rev-vdW-DF2": 1.12, "RPBE": 1.13, "ωB97M-V": 1.47}, {"member": "Ga(CH₃)₃(g) → Ga(CH₃)₂* + CH₃*", "note": "A path with no barrier was found."}, {"member": "PH₃(g) → PH₂* + H*", "r²SCAN+rVV10": 1.33, "HSE06-D3(BJ)": 1.39, "rev-vdW-DF2": 1.31, "RPBE": 1.3, "ωB97M-V": 1.63}], "agreement": {"margin": 0.03, "all methods but RPBE": {"on_each_member's_sign": {"agree": 2, "disagree": 0}, "on_each_pair's_order": {"agree": 1, "disagree": 0}}, "all methods": {"on_each_member's_sign": {"agree": 2, "disagree": 0}, "on_each_pair's_order": {"agree": 1, "disagree": 0}}, "HSE06-D3(BJ) against r²SCAN+rVV10": {"on_each_member's_sign": {"agree": 2, "disagree": 0}, "on_each_pair's_order": {"agree": 1, "disagree": 0}, "mean_difference": 0.055, "mean_absolute_difference_as_percent_of_the_mean_size": 4.4, "mean_absolute_difference_in_changes_between_members_as_percent_of_their_mean_size": 5.6}, "rev-vdW-DF2 against r²SCAN+rVV10": {"on_each_member's_sign": {"agree": 2, "disagree": 0}, "on_each_pair's_order": {"agree": 1, "disagree": 0}, "mean_difference": -0.025, "mean_absolute_difference_as_percent_of_the_mean_size": 2.0, "mean_absolute_difference_in_changes_between_members_as_percent_of_their_mean_size": 5.6}, "ωB97M-V against r²SCAN+rVV10": {"on_each_member's_sign": {"agree": 2, "disagree": 0}, "on_each_pair's_order": {"agree": 1, "disagree": 0}, "mean_difference": 0.31, "mean_absolute_difference_as_percent_of_the_mean_size": 25.0, "mean_absolute_difference_in_changes_between_members_as_percent_of_their_mean_size": 11.1}, "RPBE against r²SCAN+rVV10": {"on_each_member's_sign": {"agree": 2, "disagree": 0}, "on_each_pair's_order": {"agree": 1, "disagree": 0}, "mean_difference": -0.025, "mean_absolute_difference_as_percent_of_the_mean_size": 2.0, "mean_absolute_difference_in_changes_between_members_as_percent_of_their_mean_size": 5.6}}}, {"quantity": "the largest rise on the whole way from the reactants to the products, any desorption included, in eV", "methods_and_checks": ["Plane-wave PAW DFT on slabs in the DFT code, with no zero-point terms. A learned potential proposed the structures, r²SCAN+rVV10 converged them, and any other method is a single point on those. This sort of step missed our check against measurements. Against 3 measured activation energies of hydrides' and HCl's sticking on Si(001) and Ge(001), with zero-point terms added and the lowest of our mechanisms for each, r²SCAN+rVV10 was off by 0.33 eV on average (98% of their mean size), and too low in each. On the same structures the error was 0.26 eV (77%) in HSE06-D3(BJ), 0.21 eV (62%) in rev-vdW-DF2, 0.19 eV (57%) in RPBE. An apparent activation energy of sticking is only a rough measure of the saddle's energy from the gas. RPBE has no dispersion term, so can put a state that dispersion binds, as it does a large adsorbed molecule, far too high. The methods' agreement is therefore also counted without it."], "members": [{"member": "AsH₃(g) → AsH₂* + H*", "r²SCAN+rVV10": 1.15, "HSE06-D3(BJ)": 1.2, "rev-vdW-DF2": 1.12, "RPBE": 1.13, "ωB97M-V": 1.47}, {"member": "Ga(CH₃)₃(g) → Ga(CH₃)₂* + CH₃*", "note": "A path with no barrier was found. The rise from the adsorbed complex is unknown."}, {"member": "PH₃(g) → PH₂* + H*", "r²SCAN+rVV10": 1.33, "HSE06-D3(BJ)": 1.39, "rev-vdW-DF2": 1.31, "RPBE": 1.3, "ωB97M-V": 1.63}], "agreement": {"margin": 0.03, "all methods but RPBE": {"on_each_member's_sign": {"agree": 2, "disagree": 0}, "on_each_pair's_order": {"agree": 1, "disagree": 0}}, "all methods": {"on_each_member's_sign": {"agree": 2, "disagree": 0}, "on_each_pair's_order": {"agree": 1, "disagree": 0}}, "HSE06-D3(BJ) against r²SCAN+rVV10": {"on_each_member's_sign": {"agree": 2, "disagree": 0}, "on_each_pair's_order": {"agree": 1, "disagree": 0}, "mean_difference": 0.055, "mean_absolute_difference_as_percent_of_the_mean_size": 4.4, "mean_absolute_difference_in_changes_between_members_as_percent_of_their_mean_size": 5.6}, "rev-vdW-DF2 against r²SCAN+rVV10": {"on_each_member's_sign": {"agree": 2, "disagree": 0}, "on_each_pair's_order": {"agree": 1, "disagree": 0}, "mean_difference": -0.025, "mean_absolute_difference_as_percent_of_the_mean_size": 2.0, "mean_absolute_difference_in_changes_between_members_as_percent_of_their_mean_size": 5.6}, "ωB97M-V against r²SCAN+rVV10": {"on_each_member's_sign": {"agree": 2, "disagree": 0}, "on_each_pair's_order": {"agree": 1, "disagree": 0}, "mean_difference": 0.31, "mean_absolute_difference_as_percent_of_the_mean_size": 25.0, "mean_absolute_difference_in_changes_between_members_as_percent_of_their_mean_size": 11.1}, "RPBE against r²SCAN+rVV10": {"on_each_member's_sign": {"agree": 2, "disagree": 0}, "on_each_pair's_order": {"agree": 1, "disagree": 0}, "mean_difference": -0.025, "mean_absolute_difference_as_percent_of_the_mean_size": 2.0, "mean_absolute_difference_in_changes_between_members_as_percent_of_their_mean_size": 5.6}}}, {"quantity": "the saddle's energy from the gas, in eV", "methods_and_checks": ["Plane-wave PAW DFT on slabs in the DFT code, with no zero-point terms. A learned potential proposed the structures, r²SCAN+rVV10 converged them, and any other method is a single point on those. This sort of step missed our check against measurements. Against 3 measured activation energies of hydrides' and HCl's sticking on Si(001) and Ge(001), with zero-point terms added and the lowest of our mechanisms for each, r²SCAN+rVV10 was off by 0.33 eV on average (98% of their mean size), and too low in each. On the same structures the error was 0.26 eV (77%) in HSE06-D3(BJ), 0.21 eV (62%) in rev-vdW-DF2, 0.19 eV (57%) in RPBE. An apparent activation energy of sticking is only a rough measure of the saddle's energy from the gas. RPBE has no dispersion term, so can put a state that dispersion binds, as it does a large adsorbed molecule, far too high. The methods' agreement is therefore also counted without it."], "members": [{"member": "AsH₃(g) → AsH₂* + H*", "r²SCAN+rVV10": 0.48, "HSE06-D3(BJ)": 0.36, "rev-vdW-DF2": 0.61, "RPBE": 1.08, "ωB97M-V": 0.8}, {"member": "Ga(CH₃)₃(g) → Ga(CH₃)₂* + CH₃*", "note": "A path with no barrier was found."}, {"member": "PH₃(g) → PH₂* + H*", "r²SCAN+rVV10": 0.5, "HSE06-D3(BJ)": 0.43, "rev-vdW-DF2": 0.64, "RPBE": 1.1, "ωB97M-V": 0.85}], "agreement": {"margin": 0.03, "all methods but RPBE": {"on_each_member's_sign": {"agree": 2, "disagree": 0}, "on_each_pair's_order": {"agree": 0, "disagree": 0, "too_close_to_tell": 1}}, "all methods": {"on_each_member's_sign": {"agree": 2, "disagree": 0}, "on_each_pair's_order": {"agree": 0, "disagree": 0, "too_close_to_tell": 1}}, "HSE06-D3(BJ) against r²SCAN+rVV10": {"on_each_member's_sign": {"agree": 2, "disagree": 0}, "on_each_pair's_order": {"agree": 0, "disagree": 0, "too_close_to_tell": 1}, "mean_difference": -0.095, "mean_absolute_difference_as_percent_of_the_mean_size": 19.4, "mean_absolute_difference_in_changes_between_members_as_percent_of_their_mean_size": null}, "rev-vdW-DF2 against r²SCAN+rVV10": {"on_each_member's_sign": {"agree": 2, "disagree": 0}, "on_each_pair's_order": {"agree": 0, "disagree": 0, "too_close_to_tell": 1}, "mean_difference": 0.135, "mean_absolute_difference_as_percent_of_the_mean_size": 27.6, "mean_absolute_difference_in_changes_between_members_as_percent_of_their_mean_size": null}, "ωB97M-V against r²SCAN+rVV10": {"on_each_member's_sign": {"agree": 2, "disagree": 0}, "on_each_pair's_order": {"agree": 0, "disagree": 0, "too_close_to_tell": 1}, "mean_difference": 0.335, "mean_absolute_difference_as_percent_of_the_mean_size": 68.4, "mean_absolute_difference_in_changes_between_members_as_percent_of_their_mean_size": null}, "RPBE against r²SCAN+rVV10": {"on_each_member's_sign": {"agree": 2, "disagree": 0}, "on_each_pair's_order": {"agree": 0, "disagree": 0, "too_close_to_tell": 1}, "mean_difference": 0.6, "mean_absolute_difference_as_percent_of_the_mean_size": 122.4, "mean_absolute_difference_in_changes_between_members_as_percent_of_their_mean_size": null}}}, {"quantity": "the adsorption energy, in eV", "methods_and_checks": ["Plane-wave PAW DFT on slabs in the DFT code, with no zero-point terms. A learned potential proposed the structures, r²SCAN+rVV10 converged them, and any other method is a single point on those. This sort of step missed our check against measurements. Against 3 measured activation energies of hydrides' and HCl's sticking on Si(001) and Ge(001), with zero-point terms added and the lowest of our mechanisms for each, r²SCAN+rVV10 was off by 0.33 eV on average (98% of their mean size), and too low in each. On the same structures the error was 0.26 eV (77%) in HSE06-D3(BJ), 0.21 eV (62%) in rev-vdW-DF2, 0.19 eV (57%) in RPBE. An apparent activation energy of sticking is only a rough measure of the saddle's energy from the gas. RPBE has no dispersion term, so can put a state that dispersion binds, as it does a large adsorbed molecule, far too high. The methods' agreement is therefore also counted without it."], "members": [{"member": "AsH₃(g) → AsH₂* + H*", "r²SCAN+rVV10": -0.66, "HSE06-D3(BJ)": -0.84, "rev-vdW-DF2": -0.51, "RPBE": -0.05, "ωB97M-V": -0.67}, {"member": "Ga(CH₃)₃(g) → Ga(CH₃)₂* + CH₃*", "note": "Its own record lists a doubt. A deeper minimum, in which a bond had already parted, isn't counted.", "r²SCAN+rVV10": -0.98, "HSE06-D3(BJ)": -1.14, "rev-vdW-DF2": -0.78, "RPBE": 0.18, "ωB97M-V": -0.96}, {"member": "PH₃(g) → PH₂* + H*", "r²SCAN+rVV10": -0.83, "HSE06-D3(BJ)": -0.96, "rev-vdW-DF2": -0.66, "RPBE": -0.2, "ωB97M-V": -0.78}], "agreement": {"margin": 0.03, "all methods but RPBE": {"on_each_member's_sign": {"agree": 3, "disagree": 0}, "on_each_pair's_order": {"agree": 3, "disagree": 0}}, "all methods": {"on_each_member's_sign": {"agree": 2, "disagree": 1}, "on_each_pair's_order": {"agree": 1, "disagree": 2}}, "HSE06-D3(BJ) against r²SCAN+rVV10": {"on_each_member's_sign": {"agree": 3, "disagree": 0}, "on_each_pair's_order": {"agree": 3, "disagree": 0}, "mean_difference": -0.157, "mean_absolute_difference_as_percent_of_the_mean_size": 19.0, "mean_absolute_difference_in_changes_between_members_as_percent_of_their_mean_size": 15.6}, "rev-vdW-DF2 against r²SCAN+rVV10": {"on_each_member's_sign": {"agree": 3, "disagree": 0}, "on_each_pair's_order": {"agree": 3, "disagree": 0}, "mean_difference": 0.173, "mean_absolute_difference_as_percent_of_the_mean_size": 21.1, "mean_absolute_difference_in_changes_between_members_as_percent_of_their_mean_size": 15.6}, "ωB97M-V against r²SCAN+rVV10": {"on_each_member's_sign": {"agree": 3, "disagree": 0}, "on_each_pair's_order": {"agree": 3, "disagree": 0}, "mean_difference": 0.02, "mean_absolute_difference_as_percent_of_the_mean_size": 3.2, "mean_absolute_difference_in_changes_between_members_as_percent_of_their_mean_size": 18.7}, "RPBE against r²SCAN+rVV10": {"on_each_member's_sign": {"agree": 2, "disagree": 1}, "on_each_pair's_order": {"agree": 1, "disagree": 2}, "mean_difference": 0.8, "mean_absolute_difference_as_percent_of_the_mean_size": 97.2, "mean_absolute_difference_in_changes_between_members_as_percent_of_their_mean_size": 171.9}}}, {"quantity": "the reaction energy, in eV", "methods_and_checks": ["Plane-wave PAW DFT on slabs in the DFT code, with no zero-point terms. A learned potential proposed the structures, r²SCAN+rVV10 converged them, and any other method is a single point on those. This sort of step missed our check against measurements. Against 3 measured activation energies of hydrides' and HCl's sticking on Si(001) and Ge(001), with zero-point terms added and the lowest of our mechanisms for each, r²SCAN+rVV10 was off by 0.33 eV on average (98% of their mean size), and too low in each. On the same structures the error was 0.26 eV (77%) in HSE06-D3(BJ), 0.21 eV (62%) in rev-vdW-DF2, 0.19 eV (57%) in RPBE. An apparent activation energy of sticking is only a rough measure of the saddle's energy from the gas. RPBE has no dispersion term, so can put a state that dispersion binds, as it does a large adsorbed molecule, far too high. The methods' agreement is therefore also counted without it."], "members": [{"member": "AsH₃(g) → AsH₂* + H*", "r²SCAN+rVV10": -0.77, "HSE06-D3(BJ)": -0.95, "rev-vdW-DF2": -0.61, "RPBE": -0.15, "ωB97M-V": -0.78}, {"member": "Ga(CH₃)₃(g) → Ga(CH₃)₂* + CH₃*", "note": "Its own record lists a doubt. A deeper minimum, in which a bond had already parted, isn't counted.", "r²SCAN+rVV10": -1.44, "HSE06-D3(BJ)": -1.66, "rev-vdW-DF2": -1.18, "RPBE": -0.14, "ωB97M-V": -1.51}, {"member": "PH₃(g) → PH₂* + H*", "r²SCAN+rVV10": -0.6, "HSE06-D3(BJ)": -0.75, "rev-vdW-DF2": -0.44, "RPBE": -0.01, "ωB97M-V": -0.59}], "agreement": {"margin": 0.03, "all methods but RPBE": {"on_each_member's_sign": {"agree": 3, "disagree": 0}, "on_each_pair's_order": {"agree": 3, "disagree": 0}}, "all methods": {"on_each_member's_sign": {"agree": 2, "disagree": 0, "too_close_to_tell": 1}, "on_each_pair's_order": {"agree": 2, "disagree": 0, "too_close_to_tell": 1}}, "HSE06-D3(BJ) against r²SCAN+rVV10": {"on_each_member's_sign": {"agree": 3, "disagree": 0}, "on_each_pair's_order": {"agree": 3, "disagree": 0}, "mean_difference": -0.183, "mean_absolute_difference_as_percent_of_the_mean_size": 19.6, "mean_absolute_difference_in_changes_between_members_as_percent_of_their_mean_size": 8.3}, "rev-vdW-DF2 against r²SCAN+rVV10": {"on_each_member's_sign": {"agree": 3, "disagree": 0}, "on_each_pair's_order": {"agree": 3, "disagree": 0}, "mean_difference": 0.193, "mean_absolute_difference_as_percent_of_the_mean_size": 20.6, "mean_absolute_difference_in_changes_between_members_as_percent_of_their_mean_size": 11.9}, "ωB97M-V against r²SCAN+rVV10": {"on_each_member's_sign": {"agree": 3, "disagree": 0}, "on_each_pair's_order": {"agree": 3, "disagree": 0}, "mean_difference": -0.0233, "mean_absolute_difference_as_percent_of_the_mean_size": 3.2, "mean_absolute_difference_in_changes_between_members_as_percent_of_their_mean_size": 9.5}, "RPBE against r²SCAN+rVV10": {"on_each_member's_sign": {"agree": 2, "disagree": 0, "too_close_to_tell": 1}, "on_each_pair's_order": {"agree": 2, "disagree": 0, "too_close_to_tell": 1}, "mean_difference": 0.837, "mean_absolute_difference_as_percent_of_the_mean_size": 89.3, "mean_absolute_difference_in_changes_between_members_as_percent_of_their_mean_size": 84.5}}}]}